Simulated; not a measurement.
{"formula": "C2H7N3O3", "space_group": "Pna2_1", "property": "band gap under pressure", "method": {"name": "r²SCAN+rVV10, from cells of slightly less and more volume with the shape and atoms relaxed, at 0 K", "program": "dft", "known_error": "In our tests of r²SCAN on nine mostly stiff crystals without moments, the gap's dE/d ln V was on average 1.0 eV from the measured one and its dE/dP 7 meV per GPa, though a soft crystal's error per GPa can be many times that."}, "notes": ["Its molecules, chains or layers are only weakly bound to one another, so the modulus, and any slope per GPa, is rough.", "The remaining notes are on the crystal's structure and ground state.", "In a crystal of molecules, the gap in r²SCAN+rVV10 was typically 35 to 45% narrower than by G₀W₀ in our tests."], "caution": "Some of these results are doubtful; see the notes after them.", "structure": {"cell": {"a": 17.615, "b": 3.527, "c": 7.687}, "sites": [["C", "4a", 0.1058, 0.0465, 0], ["C", "4a", 0.172, 0.9498, 0.8977], ["H", "4a", 0.0363, 0.6229, 0.6165], ["H", "4a", 0.0511, 0.3027, 0.4539], ["H", "4a", 0.057, 0.1541, 0.9313], ["H", "4a", 0.1104, 0.6569, 0.4782], ["H", "4a", 0.1097, 0.3087, 0.6311], ["H", "4a", 0.236, 0.7273, 0.0969], ["H", "4a", 0.2257, 0.1968, 0.3877], ["O", "4a", 0.032, 0.0797, 0.2408], ["O", "4a", 0.1495, 0.8756, 0.2692], ["O", "4a", 0.1691, 0.0146, 0.7367], ["N", "4a", 0.0764, 0.4727, 0.5467], ["N", "4a", 0.097, -0.0003, 0.17], ["N", "4a", 0.2331, 0.7919, 0.9689]], "relaxed_in": "r²SCAN+rVV10", "starting_structure": "a measured one from the Crystallography Open Database"}, "values": {"gap_slope_with_pressure_meV_per_GPa": -66.2, "gap_slope_with_log_volume_eV": 1.43, "least_direct_gap_slope_with_log_volume_eV": 0.56, "hydrostatic_bulk_modulus_GPa": 21.7}, "ground_state": {"method": "r²SCAN+rVV10", "program": "dft", "energy_above_hull_meV_per_atom": 269, "band_gap_eV": 3.07, "magnetic_order": "none"}, "notes_on_the_results": {"notes": ["With 2% less and more volume (steps of 0.02 in ln V), and the shape and atoms relaxed, the pressure changes by +0.46 and −0.40 GPa, which is a bulk modulus of 21.7 GPa. Each 1% of volume changes a by 0.33%, b by 0.72% and c by −0.04%.", "The r²SCAN+rVV10 gap changes by −28 meV when squeezed and by +29 meV when stretched, so dE/d ln V is 1.43 eV and dE/dP is −66.2 meV per GPa.", "The least direct gap changes by −10 meV when squeezed and by +12 meV when stretched, so its dE/d ln V is 0.56 eV and its dE/dP is −25.7 meV per GPa.", "A slope of under 1 eV in the volume is within the method's error, so even its sign is unsure.", "The remaining notes are on the crystal's structure and ground state.", "Its volume ends 6% smaller than in the measured structure from which it began. The calculation leaves out thermal and zero-point expansion."]}, "run_times": {"this_property": ["r²SCAN+rVV10 relaxation in a fixed cell, 8 runs (60 atoms, 96 k-points): from 33 s (1 step) to 85 s (7 steps) on 16 vCPUs (Intel Xeon), summing to 7.7 min.", "r²SCAN+rVV10 single point with band energies, 3 runs (60 atoms, 20 k-points, bands at 42 k-points): 24 to 37 s each on 16 vCPUs (Intel Xeon), summing to 85 s.", "Together these used 2.4 vCPU-hours."]}}